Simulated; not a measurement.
{"formula": "CuI", "space_group": "F-43m", "property": "sound speeds, the Debye temperature, and rough estimates of the thermal conductivity", "method": {"name": "Christoffel's equation for sound, starting from the crystal as relaxed in revPBE+D3", "program": "dft", "run_in": "revPBE+D3", "by_quantity": ["Debye temperature, longitudinal speed of sound, transverse speed of sound: revPBE+D3, from the elastic constants"], "in_general": "The elastic constants, from strained cells in the ground state's own method, give the speeds and the Debye temperature. Cahill's model gives the conductivity of a glass, and Slack's formula a rough one for the crystal, with no scattering calculated and the anharmonicity guessed from Poisson's ratio. In our test on 51 measured crystals, with r²SCAN's elastic constants, Slack's was typically off by a factor of 2.6, either way. The ground state's own program gives the stresses. Our own scripts fit the elastic constants to them, and apply the published formulas."}, "values": {"longitudinal_sound_speed_of_a_polycrystal_in_km/s": 3.31, "shear_sound_speed_of_a_polycrystal_in_km/s": 1.49, "Debye_mean_of_the_sound_speeds_in_km/s": 1.66, "highest_sound_speed_in_any_direction_in_km/s": 3.53, "lowest_sound_speed_in_any_direction_in_km/s": 1.1, "acoustic_impedance_of_a_polycrystal_in_MRayl": 20.0, "Debye_temperature_from_the_elastic_constants_in_K": 166, "least_lattice_thermal_conductivity_at_300_K_by_Cahill's_model_in_W/(m_K)": 0.39, "lattice_thermal_conductivity_at_300_K_by_Slack's_formula_in_W/(m_K)": 1.5}, "structure": {"cell": {"a": 5.937}, "sites": [["Cu", "4a", 0, 0, 0], ["I", "4c", 0.25, 0.25, 0.25]], "relaxed_in": "revPBE+D3", "starting_structure": "a measured one from the Crystallography Open Database"}, "notes_on_the_results": {"notes": ["Sound, from the elastic constants by the DFT code's revPBE+D3: in a polycrystal 3.31 km/s lengthwise and 1.49 in shear, from a bulk modulus of 48.4 GPa, a shear modulus of 13.5 GPa and a density of 6.04 g/cm³. Its acoustic impedance is 20.0 MRayl.", "The three waves' speeds in km/s are 3.10, 1.83 and 1.83 along a. Over all directions they range from 1.10 to 3.53.", "Debye temperature: 166 K, from a mean speed of 1.66 km/s, which is over the single crystal's directions and weights the slowest waves most.", "Cahill's model gives 0.39 W/(m K) at 300 K for the conductivity that its lattice would have as a glass, which is roughly the least that it could have.", "Slack's formula gives 1.5 W/(m K) at 300 K, for 2 atoms in the primitive cell and a Grüneisen parameter of 2.34, which is only guessed from Poisson's ratio, 0.37. No scattering of phonons was calculated."]}, "run_times": {"this_calculation": ["revPBE+D3 relaxation in a fixed cell for the elastic constants, 2 runs (2 atoms, 7×7×7 k-mesh, 3 steps): 6 s each on 4 vCPUs (Intel Xeon)."]}}